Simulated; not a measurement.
{"material": "amorphous SiO₂/largely crystalline HfO₂ with an oxide layer of 75% Ti and 25% Yb", "family": "dipole layers between amorphous silica and largely crystalline hafnia", "design": {"dopant": "Ti", "codopant": "Yb", "share": 25}, "added_cations_1e14_per_cm2": {"Ti": 5.44, "Yb": 1.81}, "method": "Learned potentials made this structure. NEP89 quenched the two films, and PET-MAD relaxed them, and then, with every mass set to 25 u, melted the middle of the stack at 5000 K, held it at 3200 K for 4.5 ps, cooled it to 1400 K in 9 ps and then to 100 K, and relaxed it. r²SCAN in VASP at 420 eV (PAW, Γ point, dipole correction) then relaxed it for up to 12 steps, towards 0.12 eV/Å. Atoms tagged 0 stayed where the potentials put them, and those tagged 2 moved as one body. A threshold shift is the vacuum step of a blank, which is the same stack with a layer of HfO₂, less this stack's. The learned potential is poor for open 4f shells, so it melted Lu in place of Yb, and only the DFT relaxation tells the two apart. There Yb is trivalent, with its 4f electrons held in the core, so their levels are left out of the gap. Our DFT code has no PAW file of Eu, Gd or Yb with 4f in the core, so VASP calculated these cells. The undoped ones are our DFT code's.", "check_against_measurements": "This method missed its check: for six elements, differences between mean shifts were 0.32 V off, where 0.25 was allowed and predicting no change gives 0.44. That supports a large change's direction, and not its size. The other quantities are unchecked. Measured with Ti alone, in other stacks: about +0.25 V for 1 nm of its oxide (Maeng et al., Applied Physics Letters 96, 082905, 2010). No measured shift was compared for Yb.", "limits": "There is no silicon channel, gate metal or fixed charge, and the layer was put at the interface by hand. The potentials have no explicit long-range electrostatics. PET-MAD's energies favour large dipoles more than r²SCAN's do, so it probably exaggerates differences between layers. The slab's free faces can set its gap. The melt's height is fixed by an assumed volume for each oxide, which the added thickness mostly repeats.", "note": "This is one small glass. Its step scatters from glass to glass by 0.6 to 1.2 V, depending on the layer, so only the mean of many is a prediction. A state's shares are of its weight inside VASP's PAW spheres, and another division would give other shares.", "zero_of_the_shifts": "The blank only adds HfO₂ to HfO₂, which should shift nothing, yet its vacuum step lies 0.26 ± 0.05 V from that of the stack with no layer, for an unknown cause. So the zero of these shifts is unsure by about that much, and those from the blank were mostly more negative than the measured ones. This layer's mean shift is negative from the blank and positive from the stack with no layer, so the calculation doesn't show which way it moves a threshold.", "threshold_shift_of_all_cells_V": {"mean": -0.087, "standard_error": 0.07, "cells": 126, "mean_from_the_stack_with_no_layer": 0.182}, "r2SCAN": {"vacuum_step_hafnia_less_silica_eV": -1.609, "slab_gap_eV": 3.164, "highest_filled_state_shares": {"O": 0.95, "Si": 0.0, "Hf": 0.03, "Ti": 0.02, "Yb": 0.0}, "lowest_empty_state_shares": {"O": 0.09, "Si": 0.0, "Hf": 0.06, "Ti": 0.85, "Yb": 0.0}, "threshold_shift_V": 0.084, "largest_force_left_eV_per_angstrom": 0.083, "dopants": {"Ti": {"effective_coordination_number": 4.38, "oxygen_bond_angstrom": 1.869, "share_of_its_oxygens_on_Si": 0.21, "share_of_its_oxygens_on_Hf": 0.71}, "Yb": {"effective_coordination_number": 5.94, "oxygen_bond_angstrom": 2.267, "share_of_its_oxygens_on_Si": 0.18, "share_of_its_oxygens_on_Hf": 0.73}}, "Si_O_Si_bridges": 42, "oxygens_on_one_Si": 12, "O_O_bonds": 0}, "structure_from_the_learned_potentials": {"cell_angstrom": [10.5, 10.5, 29.0], "elements": "O Si Si O O O Si O O O O Si O Si Si O Si Si O O O Si Si O O O O O O O O O Si O O O Si Si O O O Si O O O O Si O Si O Si O O O O Si O O Si Si O O Si Si O O Si O Si O O O Hf O O Hf O O Hf O O O Hf Hf Hf O O Hf O O Hf O O Hf O O O Hf O O O O O O Hf Hf O O O O O O O O O O O Hf Hf O O O O O O Hf Hf O O Hf O O Hf Hf Hf O O O O Hf O Hf Hf Hf Ti Ti O O O O O O O O O O O O O Ti Ti O Ti Ti Yb O Yb", "tags": "11011110011110101111101110110111100101000000001100000110011111001001000012212211222112212211122211111112211121121222122111212212221122222111122111111111111111111111111", "positions_angstrom": [[1.524, 2.528, 9.715], [1.625, 7.921, 9.529], [0.545, 3.571, 8.981], [0.828, 1.784, 12.221], [10.498, 4.547, 10.144], [6.784, 2.251, 12.093], [5.764, 2.916, 11.055], [4.433, 6.752, 5.394], [5.133, 9.379, 5.89], [0.658, 0.171, 10.088], [4.872, 5.549, 9.61], [10.002, 6.008, 10.625], [3.493, 7.255, 16.41], [8.955, 9.348, 7.03], [7.71, 9.61, 11.572], [5.259, 4.156, 5.45], [10.373, 6.272, 13.801], [9.432, 8.41, 15.514], [1.397, 6.399, 14.287], [4.506, 3.593, 11.787], [6.964, 5.384, 15.975], [8.358, 6.497, 8.284], [3.385, 9.692, 11.289], [8.12, 0.223, 12.729], [4.507, 9.594, 10.15], [4.256, 7.725, 7.831], [8.584, 6.307, 9.893], [10.104, 5.914, 12.238], [6.817, 6.023, 8.208], [5.185, 1.759, 10.079], [7.848, 8.527, 15.923], [6.873, 8.478, 12.343], [5.506, 0.248, 9.643], [9.848, 2.943, 8.007], [9.446, 10.3, 8.244], [4.005, 9.327, 12.755], [4.066, 5.213, 5.828], [1.473, 1.349, 10.833], [5.896, 3.523, 7.86], [5.955, 1.586, 5.935], [10.474, 4.151, 5.717], [6.244, 3.152, 6.314], [1.408, 8.662, 8.068], [2.59, 8.597, 5.827], [10.284, 9.016, 6.105], [8.441, 7.936, 7.604], [3.885, 3.518, 13.292], [8.95, 1.434, 10.566], [6.064, 0.06, 6.548], [7.864, 3.404, 6.128], [1.165, 8.214, 6.534], [2.559, 4.74, 5.38], [1.379, 4.453, 7.884], [9.065, 9.282, 10.749], [2.893, 0.724, 11.248], [1.242, 4.994, 6.332], [0.971, 6.608, 6.363], [2.512, 6.584, 9.38], [8.319, 1.744, 12.079], [9.578, 0.063, 9.848], [6.881, 10.284, 10.338], [6.707, 3.957, 10.217], [9.262, 3.897, 6.792], [3.867, 6.323, 8.621], [2.229, 8.696, 10.806], [5.434, 0.229, 8.048], [4.122, 8.143, 6.233], [0.263, 7.294, 10.051], [6.134, 4.733, 8.922], [9.126, 5.378, 7.434], [7.634, 10.082, 6.391], [3.843, 5.244, 7.427], [3.645, 2.445, 18.083], [5.476, 7.762, 21.803], [5.474, 10.485, 21.61], [0.499, 3.094, 13.612], [8.975, 7.761, 21.802], [7.227, 5.275, 23.564], [0.226, 7.593, 18.381], [7.25, 3.791, 19.665], [8.978, 10.485, 21.61], [0.224, 2.834, 23.614], [8.975, 3.982, 23.191], [8.924, 4.961, 19.522], [7.33, 2.277, 18.234], [3.724, 5.276, 23.564], [8.973, 2.511, 21.802], [4.964, 5.685, 15.722], [3.724, 8.084, 23.616], [7.225, 2.834, 23.62], [8.955, 10.111, 19.544], [6.402, 0.539, 17.634], [3.82, 9.103, 19.795], [8.976, 9.231, 23.193], [0.226, 8.084, 23.616], [0.226, 0.026, 23.567], [3.934, 1.386, 16.409], [1.853, 4.832, 19.51], [7.219, 1.106, 19.969], [3.72, 1.108, 19.572], [9.153, 3.488, 17.956], [7.728, 2.51, 16.113], [0.276, 9.104, 19.859], [0.224, 5.276, 23.564], [1.976, 3.981, 23.191], [8.559, 4.38, 16.147], [5.484, 3.285, 17.985], [2.229, 10.32, 14.985], [7.225, 0.024, 23.567], [3.664, 3.9, 19.626], [3.978, 1.92, 13.722], [8.977, 5.235, 21.607], [3.092, 4.795, 16.108], [1.976, 10.484, 21.61], [5.476, 5.236, 21.608], [5.476, 2.511, 21.804], [7.221, 6.291, 19.882], [5.476, 3.982, 23.191], [7.225, 6.647, 22.091], [9.061, 8.67, 18.14], [5.67, 10.162, 14.751], [1.434, 5.903, 17.838], [1.976, 2.51, 21.802], [9.466, 7.578, 14.104], [3.725, 2.835, 23.617], [3.725, 1.395, 22.092], [5.479, 4.894, 19.468], [7.226, 8.083, 23.618], [1.974, 5.235, 21.608], [1.975, 9.231, 23.192], [1.362, 0.646, 17.727], [3.652, 6.422, 19.852], [0.224, 6.646, 22.09], [5.476, 9.232, 23.193], [0.224, 1.396, 22.091], [1.975, 7.762, 21.8], [3.725, 0.025, 23.568], [8.957, 5.975, 17.744], [9.122, 1.021, 18.059], [2.021, 10.09, 19.491], [7.209, 9.032, 19.737], [7.224, 1.396, 22.093], [3.725, 6.647, 22.09], [5.614, 10.13, 19.4], [5.533, 8.674, 13.586], [3.862, 7.675, 18.396], [9.886, 4.871, 14.633], [9.097, 2.76, 13.022], [9.763, 10.049, 15.442], [4.845, 4.38, 14.243], [2.306, 3.876, 13.303], [0.311, 1.14, 19.994], [2.089, 8.475, 18.209], [0.18, 7.713, 16.312], [0.528, 2.112, 15.339], [1.746, 3.176, 18.1], [0.152, 6.305, 19.98], [5.268, 7.196, 14.428], [0.142, 3.734, 19.872], [3.943, 0.576, 14.849], [2.051, 6.228, 16.063], [5.293, 6.108, 17.871], [0.144, 2.274, 18.572], [0.869, 0.447, 15.924], [7.235, 7.517, 17.979], [5.344, 8.658, 17.935], [7.506, 0.254, 15.814]]}, "structure_after_r2SCAN": {"cell_angstrom": [10.5, 10.5, 29.0], "elements": "O Si Si O O O Si O O O O Si O Si Si O Si Si O O O Si Si O O O O O O O O O Si O O O Si Si O O O Si O O O O Si O Si O Si O O O O Si O O Si Si O O Si Si O O Si O Si O O O Hf O O Hf O O Hf O O O Hf Hf Hf O O Hf O O Hf O O Hf O O O Hf O O O O O O Hf Hf O O O O O O O O O O O Hf Hf O O O O O O Hf Hf O O Hf O O Hf Hf Hf O O O O Hf O Hf Hf Hf Ti Ti O O O O O O O O O O O O O Ti Ti O Ti Ti Yb O Yb", "tags": "11011110011110101111101110110111100101000000001100000110011111001001000012212211222112212211122211111112211121121222122111212212221122222111122111111111111111111111111", "positions_angstrom": [[1.52, 2.53, 9.712], [1.608, 7.92, 9.526], [0.545, 3.571, 8.981], [0.727, 1.9, 12.203], [10.484, 4.545, 10.135], [6.65, 2.238, 12.078], [5.668, 2.944, 11.026], [4.433, 6.752, 5.394], [5.133, 9.379, 5.89], [0.583, 0.204, 10.136], [4.877, 5.559, 9.609], [9.974, 6.004, 10.593], [3.229, 7.351, 16.276], [8.955, 9.348, 7.03], [7.64, 9.668, 11.589], [5.259, 4.156, 5.45], [10.223, 6.417, 13.72], [9.206, 8.591, 15.284], [1.252, 6.529, 14.187], [4.423, 3.679, 11.718], [6.733, 5.575, 15.903], [8.358, 6.497, 8.284], [3.307, 9.715, 11.285], [8.087, 0.311, 12.714], [4.384, 9.649, 10.102], [4.256, 7.725, 7.831], [8.552, 6.303, 9.893], [10.045, 5.873, 12.205], [6.817, 6.023, 8.208], [5.069, 1.8, 10.047], [7.615, 8.706, 15.653], [6.815, 8.548, 12.385], [5.421, 0.286, 9.638], [9.848, 2.943, 8.007], [9.446, 10.3, 8.244], [3.957, 9.369, 12.736], [4.066, 5.213, 5.828], [1.408, 1.385, 10.859], [5.896, 3.523, 7.86], [5.955, 1.586, 5.935], [10.474, 4.151, 5.717], [6.244, 3.152, 6.314], [1.408, 8.662, 8.068], [2.59, 8.597, 5.827], [10.284, 9.016, 6.105], [8.441, 7.936, 7.604], [3.74, 3.634, 13.193], [8.852, 1.471, 10.509], [6.064, 0.06, 6.548], [7.864, 3.404, 6.128], [1.165, 8.214, 6.534], [2.559, 4.74, 5.38], [1.379, 4.453, 7.884], [8.969, 9.316, 10.731], [2.803, 0.741, 11.311], [1.242, 4.994, 6.332], [0.971, 6.608, 6.363], [2.517, 6.598, 9.39], [8.215, 1.819, 12.01], [9.517, 0.09, 9.843], [6.763, 10.339, 10.399], [6.684, 3.943, 10.218], [9.262, 3.897, 6.792], [3.867, 6.323, 8.621], [2.156, 8.706, 10.821], [5.434, 0.229, 8.048], [4.122, 8.143, 6.233], [0.234, 7.286, 10.02], [6.134, 4.733, 8.922], [9.126, 5.378, 7.434], [7.634, 10.082, 6.391], [3.843, 5.244, 7.427], [3.349, 2.685, 17.877], [5.165, 7.941, 21.595], [5.164, 10.664, 21.402], [0.342, 3.31, 13.46], [8.665, 7.941, 21.594], [6.917, 5.455, 23.356], [-0.084, 7.77, 18.184], [6.958, 3.982, 19.484], [8.667, 10.664, 21.402], [-0.086, 3.014, 23.406], [8.665, 4.162, 22.983], [8.637, 5.146, 19.351], [7.02, 2.48, 18.056], [3.414, 5.455, 23.357], [8.663, 2.69, 21.594], [4.748, 5.781, 15.661], [3.414, 8.263, 23.409], [6.914, 3.013, 23.412], [8.656, 10.287, 19.341], [6.131, 0.746, 17.448], [3.526, 9.304, 19.597], [8.666, 9.411, 22.985], [-0.085, 8.263, 23.408], [-0.084, 0.206, 23.359], [3.622, 1.499, 16.306], [1.548, 4.993, 19.344], [6.911, 1.303, 19.774], [3.41, 1.314, 19.35], [8.857, 3.674, 17.808], [7.48, 2.718, 15.948], [-0.027, 9.284, 19.642], [-0.086, 5.456, 23.357], [1.666, 4.161, 22.983], [8.322, 4.575, 16.02], [5.2, 3.497, 17.792], [2.037, 10.422, 14.785], [6.915, 0.204, 23.359], [3.374, 4.103, 19.435], [3.824, 2.043, 13.637], [8.667, 5.415, 21.399], [2.911, 4.83, 16.127], [1.666, 10.664, 21.402], [5.166, 5.415, 21.4], [5.166, 2.69, 21.596], [6.937, 6.479, 19.7], [5.166, 4.162, 22.984], [6.914, 6.826, 21.883], [8.757, 8.865, 17.935], [5.501, 10.334, 14.708], [1.112, 6.054, 17.686], [1.666, 2.69, 21.594], [9.328, 7.757, 13.87], [3.415, 3.014, 23.409], [3.415, 1.575, 21.885], [5.199, 5.066, 19.305], [6.916, 8.263, 23.41], [1.664, 5.415, 21.4], [1.665, 9.411, 22.984], [1.051, 0.806, 17.544], [3.333, 6.612, 19.679], [-0.086, 6.825, 21.882], [5.166, 9.412, 22.985], [-0.086, 1.575, 21.884], [1.664, 7.942, 21.592], [3.415, 0.205, 23.36], [8.699, 6.174, 17.594], [8.804, 1.196, 17.852], [1.722, 10.262, 19.286], [6.904, 9.23, 19.524], [6.914, 1.576, 21.885], [3.414, 6.826, 21.882], [5.315, 10.33, 19.185], [5.476, 8.78, 13.624], [3.574, 7.859, 18.23], [9.7, 5.071, 14.596], [8.971, 2.928, 12.868], [9.578, 10.22, 15.263], [4.654, 4.496, 14.185], [2.172, 4.024, 13.17], [-0.013, 1.297, 19.807], [1.788, 8.642, 18.024], [-0.12, 7.848, 16.135], [0.367, 2.313, 15.167], [1.438, 3.347, 17.951], [-0.149, 6.488, 19.794], [5.091, 7.3, 14.43], [-0.16, 3.908, 19.714], [3.756, 0.679, 14.742], [1.831, 6.27, 15.965], [5.032, 6.307, 17.751], [-0.164, 2.448, 18.394], [0.691, 0.617, 15.716], [6.946, 7.698, 17.8], [5.057, 8.86, 17.734], [7.349, 0.482, 15.688]]}, "run_times": ["melt and quench of 2 cells with the learned potential PET-MAD, 64 runs (167 atoms): 2,597 to 5,814 s each on 4 vCPUs (AMD EPYC, Intel Xeon).", "r²SCAN relaxation in VASP, 128 runs (167 atoms): 1,083 to 16,173 s each on 16 vCPUs (AMD EPYC, Intel Xeon).", "HSE06 single point in VASP, 4 runs (167 atoms): 1,856 to 2,210 s each on 16 vCPUs (AMD EPYC, Intel Xeon)."]}